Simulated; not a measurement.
{"formula": "Ba2IrPt3Sb4", "space_group": "P-4m2", "property": "plasma frequency and Fermi velocity", "method": {"name": "r²SCAN", "program": "The DFT code and BoltzTraP2 26.3.1", "known_error": "In our tests on 28 metals, its plasma frequencies missed the measured ones by 13% in the median and were mostly too high, most of all in the magnets Fe and FeSn, at 1.7 and 2.6 times the measured."}, "notes": ["BoltzTraP2 interpolated the bands from 1365 irreducible k-points. The sums over the Fermi surface are at 300 K, without spin–orbit coupling. The plasma frequency is Drude's, unscreened. All electrons are taken to have one mean free path λ, which isn't calculated. Correlations that make electrons heavier are left out."], "structure": {"cell": {"a": 4.779, "c": 10.56}, "sites": [["Ba", "2g", 0, 0.5, 0.2469], ["Ir", "1a", 0, 0, 0], ["Pt", "1b", 0.5, 0.5, 0], ["Pt", "2g", 0, 0.5, 0.6207], ["Sb", "1c", 0.5, 0.5, 0.5], ["Sb", "1d", 0, 0, 0.5], ["Sb", "2g", 0, 0.5, 0.8807]], "relaxed_in": "r²SCAN", "starting_structure": "a calculated one from the Alexandria database"}, "values": {"plasma_frequency_eV": 4.03, "rms_fermi_velocity_1e5_m_per_s": 5.17, "resistivity_times_mean_free_path_1e-16_ohm_m2": 16.9, "lowest_plasma_frequency_eV": 1.85, "highest_plasma_frequency_eV": 4.76, "resistivity_times_mean_free_path_along_best_axis_1e-16_ohm_m2": 12.1, "resistivity_times_mean_free_path_along_worst_axis_1e-16_ohm_m2": 79.2}, "ground_state": {"method": "r²SCAN", "program": "dft", "energy_above_hull_meV_per_atom": 54, "magnetic_order": "none"}, "notes_on_the_results": {"notes": ["The plasma frequency is 4.76 eV in the ab plane and 1.85 along c, with a root mean square of 4.03. On their own k-mesh, these sums have 0.56 states per eV and atom at the Fermi level.", "The resistivity times λ is 12.1 × 10⁻¹⁶ Ω m² in the ab plane and 79.2 along c, with a harmonic mean of 16.9."]}, "run_times": {"this_property": ["r²SCAN single point with band energies (10 atoms, 192 k-points, bands at 40 k-points): 31 s on 4 vCPUs (AMD EPYC).", "r²SCAN single point with band energies, 8 runs (10 atoms, 192 k-points): from 21 s (bands at 105 k-points) to 73 s (bands at 1,365 k-points) on 16 vCPUs (AMD EPYC), summing to 5.0 min.", "BoltzTraP2, band interpolation and Boltzmann transport, 5 runs (10 atoms): from 4 s (5 bands, 40 irreducible k-points) to 19 s (6 bands, 1,365 irreducible k-points) on 4 vCPUs (AMD EPYC), summing to 45 s.", "Together these used 85 vCPU-minutes."]}}